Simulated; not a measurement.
{"material": "amorphous SiO₂/largely crystalline HfO₂ with an oxide layer of 75% U and 25% Te", "family": "dipole layers between amorphous silica and largely crystalline hafnia", "design": {"dopant": "Te", "codopant": "U", "share": 75}, "added_cations_1e14_per_cm2": {"Te": 1.81, "U": 5.44}, "method": "Learned potentials made this structure. NEP89 quenched the two films, and PET-MAD relaxed them, and then, with every mass set to 25 u, melted the middle of the stack at 5000 K, held it at 3200 K for 4.5 ps, cooled it to 1400 K in 9 ps and then to 100 K, and relaxed it. r²SCAN at 500 eV (PAW, Γ point, dipole correction) then relaxed it for up to 12 steps, towards 0.12 eV/Å. Atoms tagged 0 stayed where the potentials put them, and those tagged 2 moved as one body. The undoped stacks' and crystalline oxides' values were calculated beforehand in the DFT code, with the same PAW files. A threshold shift is the vacuum step of a blank, which is the same stack with a layer of HfO₂, less this stack's.", "check_against_measurements": "This method missed its check: for six elements, differences between mean shifts were 0.32 V off, where 0.25 was allowed and predicting no change gives 0.44. That supports a large change's direction, and not its size. The other quantities are unchecked. No measured shift was compared for Te. No measured shift was compared for U.", "limits": "There is no silicon channel, gate metal or fixed charge, and the layer was put at the interface by hand. The potentials have no explicit long-range electrostatics. PET-MAD's energies favour large dipoles more than r²SCAN's do, so it probably exaggerates differences between layers. The slab's free faces can set its gap. The melt's height is fixed by an assumed volume for each oxide, which the added thickness mostly repeats.", "note": "This is one small glass. Its step scatters from glass to glass by 0.6 to 1.2 V, depending on the layer, so only the mean of many is a prediction. A state's shares are as the DFT code divides it among the atoms, and another division would give other shares.", "zero_of_the_shifts": "The blank only adds HfO₂ to HfO₂, which should shift nothing, yet its vacuum step lies 0.26 ± 0.05 V from that of the stack with no layer, for an unknown cause. So the zero of these shifts is unsure by about that much, and those from the blank were mostly more negative than the measured ones.", "threshold_shift_of_all_cells_V": {"mean": -0.305, "standard_error": 0.071, "cells": 121, "mean_from_the_stack_with_no_layer": -0.029}, "r2SCAN": {"vacuum_step_hafnia_less_silica_eV": -1.722, "slab_gap_eV": 1.616, "highest_filled_state_shares": {"O": 0.72, "Si": 0.01, "Hf": 0.01, "U": 0.23, "Te": 0.03}, "lowest_empty_state_shares": {"O": 0.1, "Si": 0.0, "Hf": 0.0, "U": 0.89, "Te": 0.0}, "threshold_shift_V": 0.13, "largest_force_left_eV_per_angstrom": 0.114, "dopants": {"Te": {"effective_coordination_number": 3.07, "oxygen_bond_angstrom": 1.902, "share_of_its_oxygens_on_Si": 0.33, "share_of_its_oxygens_on_Hf": 0.67}, "U": {"effective_coordination_number": 3.89, "oxygen_bond_angstrom": 1.967, "share_of_its_oxygens_on_Si": 0.24, "share_of_its_oxygens_on_Hf": 0.44}}, "Si_O_Si_bridges": 43, "oxygens_on_one_Si": 10, "O_O_bonds": 0}, "structure_from_the_learned_potentials": {"cell_angstrom": [10.5, 10.5, 30.0], "elements": "O O O Si O Si O Si O O O Si Si O Si O Si O O Si O O O Si Si O O O Si Si O Si O Si O Si O Si O Si O O Si O Si O O O O Si O O O O O O O O O O Si O Si O Si O O O O O Si O O O O O Hf O Hf Hf Hf Hf O O O O Hf O O Hf O O Hf O O Hf O O Hf O O O Hf O O O O Hf O Hf Hf O O O Hf O Hf O Hf O Hf O O Hf O O O O O O O O O O Hf Hf O Hf O Hf O O Hf O U O O O O U O Te O O O O O O O U O O O U O U O O O Te O O O U", "tags": "000101100101110000010110110111000110101010011011010010101100001101010001111121112211212122222212221121112121221222111212111222212112112122122112111111111111111111111111111111", "positions_angstrom": [[5.747, 2.725, 7.445], [1.735, 3.892, 5.476], [0.318, 4.396, 7.623], [6.55, 2.732, 8.844], [6.294, 5.914, 7.305], [7.099, 3.866, 12.92], [1.044, 4.181, 10.392], [0.259, 4.372, 5.995], [9.318, 0.576, 5.214], [7.94, 6.797, 12.184], [5.131, 6.697, 5.209], [9.583, 9.657, 10.288], [0.398, 5.099, 9.208], [1.613, 2.631, 12.514], [8.843, 1.992, 5.875], [10.344, 5.91, 5.592], [7.461, 5.685, 8.407], [9.013, 8.357, 5.854], [1.593, 8.544, 7.578], [6.866, 10.24, 9.849], [6.5, 4.325, 5.254], [5.673, 9.199, 9.482], [9.396, 9.618, 11.904], [5.953, 2.95, 5.856], [1.555, 8.005, 9.098], [10.096, 6.284, 13.308], [3.918, 0.04, 8.441], [9.552, 5.629, 10.015], [7.042, 6.569, 13.55], [4.243, 8.972, 8.784], [9.634, 3.344, 5.385], [9.035, 6.769, 6.056], [1.346, 0.962, 8.247], [1.957, 4.045, 11.774], [7.038, 1.16, 9.016], [6.416, 5.857, 5.676], [0.344, 8.692, 9.933], [2.049, 9.017, 6.096], [5.564, 2.988, 10.068], [10.226, 0.905, 8.278], [7.144, 6.285, 9.86], [4.352, 7.884, 7.548], [3.193, 3.701, 6.204], [1.336, 6.412, 9.024], [8.222, 5.74, 10.976], [0.735, 9.336, 5.238], [3.017, 8.402, 9.706], [7.36, 7.517, 14.814], [9.304, 1.963, 7.444], [4.757, 3.1, 11.455], [8.743, 6.346, 7.629], [9.842, 10.011, 7.551], [7.373, 5.015, 14.04], [4.4, 3.028, 5.291], [8.172, 9.284, 9.618], [3.531, 5.275, 6.685], [8.031, 4.246, 11.627], [1.968, 9.305, 17.533], [7.236, 1.981, 5.54], [2.794, 10.474, 6.203], [9.833, 9.723, 5.951], [7.792, 6.409, 5.101], [0.935, 2.251, 13.947], [4.628, 1.669, 12.184], [3.943, 6.858, 6.311], [9.884, 0.708, 9.843], [7.516, 4.09, 8.724], [10.05, 9.08, 14.516], [2.828, 7.73, 5.498], [3.059, 2.506, 7.326], [2.815, 0.906, 7.556], [6.842, 0.148, 11.408], [4.122, 10.248, 20.366], [4.315, 6.046, 15.36], [6.653, 2.535, 16.912], [0.363, 8.213, 19.123], [0.528, 5.597, 24.469], [7.212, 2.303, 13.395], [1.12, 7.413, 17.24], [0.482, 1.792, 20.59], [2.279, 8.261, 23.364], [7.527, 5.598, 24.469], [0.545, 3.349, 19.29], [5.056, 0.956, 15.143], [7.528, 6.85, 22.885], [2.235, 1.112, 19.466], [9.277, 8.261, 23.367], [5.776, 2.621, 21.109], [7.525, 4.126, 23.081], [5.774, 3.01, 23.371], [0.526, 9.376, 23.081], [9.276, 4.45, 24.896], [7.528, 0.345, 24.475], [7.525, 1.599, 22.893], [10.401, 3.436, 14.319], [0.527, 0.344, 24.475], [5.782, 9.698, 24.896], [2.277, 4.448, 24.898], [4.634, 7.203, 17.145], [8.707, 9.683, 17.543], [7.53, 9.378, 23.078], [5.738, 8.036, 21.298], [7.569, 6.685, 20.797], [6.194, 1.04, 19.01], [5.772, 1.642, 24.847], [5.778, 5.556, 20.45], [2.275, 6.89, 24.836], [0.348, 6.747, 20.633], [5.777, 6.893, 24.838], [4.026, 5.597, 24.467], [8.638, 8.669, 15.794], [4.024, 4.124, 23.078], [9.275, 9.696, 24.899], [9.279, 1.64, 24.847], [2.161, 9.61, 19.587], [9.309, 8.104, 21.239], [5.891, 9.374, 19.684], [2.274, 1.638, 24.849], [9.19, 9.536, 19.55], [5.774, 4.452, 24.893], [3.871, 1.755, 20.634], [2.418, 5.492, 20.346], [5.983, 9.284, 17.533], [2.275, 3.007, 23.374], [0.527, 6.849, 22.883], [4.027, 6.85, 22.883], [2.28, 9.695, 24.894], [4.123, 3.221, 19.105], [9.279, 6.891, 24.841], [9.239, 1.091, 19.465], [4.405, 7.893, 19.13], [0.527, 1.597, 22.892], [2.274, 2.715, 21.34], [7.406, 10.37, 15.219], [9.275, 3.009, 23.372], [4.04, 6.741, 20.765], [4.024, 1.598, 22.891], [5.78, 8.261, 23.364], [9.223, 5.641, 20.654], [4.029, 0.345, 24.474], [4.032, 9.377, 23.08], [9.288, 2.706, 21.367], [7.681, 1.719, 20.677], [0.527, 4.124, 23.081], [6.502, 0.647, 16.943], [4.097, 8.574, 15.792], [7.506, 10.195, 20.661], [3.999, 0.72, 17.375], [0.492, 10.226, 20.534], [3.593, 7.035, 13.919], [2.835, 7.872, 12.537], [0.46, 9.705, 13.034], [1.962, 1.848, 15.148], [5.108, 9.511, 13.315], [5.559, 4.075, 12.47], [10.491, 0.955, 13.567], [2.341, 8.046, 21.109], [3.409, 3.872, 11.098], [1.015, 4.851, 16.315], [3.108, 0.097, 15.881], [2.883, 6.518, 17.635], [2.234, 9.84, 14.439], [5.719, 5.494, 17.689], [5.95, 3.876, 18.855], [0.573, 5.904, 18.655], [0.31, 5.483, 14.72], [7.514, 7.993, 19.325], [2.007, 5.151, 12.989], [5.5, 6.774, 13.097], [1.853, 4.495, 18.637], [1.72, 7.122, 15.167], [7.711, 3.508, 19.344], [9.818, 7.134, 16.374], [6.083, 0.549, 13.306]]}, "structure_after_r2SCAN": {"cell_angstrom": [10.5, 10.5, 30.0], "elements": "O O O Si O Si O Si O O O Si Si O Si O Si O O Si O O O Si Si O O O Si Si O Si O Si O Si O Si O Si O O Si O Si O O O O Si O O O O O O O O O O Si O Si O Si O O O O O Si O O O O O Hf O Hf Hf Hf Hf O O O O Hf O O Hf O O Hf O O Hf O O Hf O O O Hf O O O O Hf O Hf Hf O O O Hf O Hf O Hf O Hf O O Hf O O O O O O O O O O Hf Hf O Hf O Hf O O Hf O U O O O O U O Te O O O O O O O U O O O U O U O O O Te O O O U", "tags": "000101100101110000010110110111000110101010011011010010101100001101010001111121112211212122222212221121112121221222111212111222212112112122122112111111111111111111111111111111", "positions_angstrom": [[5.747, 2.725, 7.445], [1.735, 3.892, 5.476], [0.318, 4.396, 7.623], [6.612, 2.696, 8.803], [6.294, 5.914, 7.305], [7.248, 3.904, 12.861], [1.16, 4.164, 10.335], [0.259, 4.372, 5.995], [9.318, 0.576, 5.214], [8.15, 6.85, 12.143], [5.131, 6.697, 5.209], [9.635, 9.642, 10.296], [0.487, 5.098, 9.172], [1.847, 2.59, 12.409], [8.843, 1.992, 5.875], [10.344, 5.91, 5.592], [7.461, 5.685, 8.407], [9.013, 8.357, 5.854], [1.593, 8.544, 7.578], [6.937, 10.222, 9.733], [6.5, 4.325, 5.254], [5.727, 9.197, 9.409], [9.485, 9.627, 11.923], [5.953, 2.95, 5.856], [1.603, 8.0, 9.091], [10.274, 6.378, 13.249], [3.918, 0.04, 8.441], [9.674, 5.657, 9.988], [7.226, 6.612, 13.479], [4.267, 8.979, 8.764], [9.634, 3.344, 5.385], [9.035, 6.769, 6.056], [1.346, 0.962, 8.247], [2.106, 4.023, 11.679], [7.118, 1.114, 8.872], [6.416, 5.857, 5.676], [0.398, 8.678, 9.949], [2.049, 9.017, 6.096], [5.692, 2.855, 10.088], [10.226, 0.905, 8.278], [7.221, 6.292, 9.87], [4.352, 7.884, 7.548], [3.193, 3.701, 6.204], [1.432, 6.404, 8.998], [8.358, 5.777, 10.935], [0.735, 9.336, 5.238], [3.056, 8.416, 9.704], [7.505, 7.524, 14.78], [9.304, 1.963, 7.444], [4.892, 3.116, 11.447], [8.743, 6.346, 7.629], [9.842, 10.011, 7.551], [7.53, 5.056, 13.977], [4.4, 3.028, 5.291], [8.235, 9.24, 9.62], [3.531, 5.275, 6.685], [8.183, 4.283, 11.583], [2.264, 9.256, 17.367], [7.236, 1.981, 5.54], [2.794, 10.474, 6.203], [9.833, 9.723, 5.951], [7.792, 6.409, 5.101], [1.186, 2.201, 13.841], [4.768, 1.725, 12.27], [3.943, 6.858, 6.311], [9.902, 0.698, 9.848], [7.516, 4.09, 8.724], [10.24, 9.109, 14.502], [2.828, 7.73, 5.498], [3.059, 2.506, 7.326], [2.815, 0.906, 7.556], [6.91, 0.223, 11.27], [4.526, 10.162, 20.21], [4.595, 6.05, 15.21], [6.81, 2.552, 16.794], [0.738, 8.144, 18.98], [0.931, 5.513, 24.307], [7.398, 2.349, 13.33], [1.413, 7.341, 17.096], [0.886, 1.722, 20.432], [2.682, 8.177, 23.202], [7.93, 5.514, 24.307], [0.98, 3.258, 19.101], [5.303, 0.94, 15.052], [7.932, 6.766, 22.723], [2.635, 1.023, 19.327], [9.68, 8.177, 23.205], [6.17, 2.569, 20.927], [7.929, 4.042, 22.919], [6.177, 2.926, 23.209], [0.93, 9.292, 22.919], [9.679, 4.366, 24.734], [7.932, 0.261, 24.313], [7.928, 1.515, 22.731], [10.67, 3.392, 14.234], [0.93, 0.26, 24.313], [6.185, 9.614, 24.734], [2.68, 4.364, 24.736], [4.97, 7.161, 16.978], [9.035, 9.673, 17.442], [7.933, 9.295, 22.916], [6.139, 7.946, 21.134], [7.965, 6.595, 20.64], [6.558, 1.003, 18.845], [6.175, 1.558, 24.685], [6.173, 5.462, 20.285], [2.678, 6.806, 24.674], [0.738, 6.676, 20.488], [6.18, 6.809, 24.677], [4.429, 5.513, 24.305], [8.862, 8.595, 15.765], [4.427, 4.04, 22.917], [9.678, 9.612, 24.737], [9.682, 1.556, 24.685], [2.549, 9.53, 19.426], [9.694, 8.034, 21.078], [6.28, 9.275, 19.527], [2.678, 1.554, 24.688], [9.573, 9.473, 19.408], [6.178, 4.368, 24.731], [4.258, 1.662, 20.491], [2.828, 5.412, 20.156], [6.345, 9.205, 17.382], [2.678, 2.923, 23.212], [0.93, 6.765, 22.722], [4.43, 6.766, 22.721], [2.683, 9.611, 24.732], [4.476, 3.15, 18.953], [9.683, 6.807, 24.679], [9.638, 1.026, 19.338], [4.79, 7.805, 18.977], [0.93, 1.513, 22.73], [2.678, 2.651, 21.176], [7.637, 10.359, 15.139], [9.678, 2.925, 23.21], [4.436, 6.654, 20.609], [4.427, 1.514, 22.73], [6.183, 8.177, 23.202], [9.623, 5.571, 20.528], [4.432, 0.261, 24.312], [4.435, 9.293, 22.918], [9.691, 2.655, 21.201], [8.092, 1.658, 20.529], [0.93, 4.04, 22.92], [6.727, 0.637, 16.79], [4.374, 8.577, 15.651], [7.873, 10.141, 20.493], [4.328, 0.571, 17.27], [0.896, 10.157, 20.381], [3.822, 7.065, 13.804], [3.036, 7.866, 12.425], [0.605, 9.634, 12.967], [2.23, 1.798, 15.036], [5.34, 9.531, 13.186], [5.713, 4.12, 12.413], [10.75, 0.906, 13.456], [2.735, 7.966, 20.947], [3.57, 3.9, 11.023], [1.316, 4.883, 16.163], [3.349, 0.044, 15.761], [3.206, 6.526, 17.473], [2.454, 9.826, 14.317], [5.987, 5.424, 17.581], [6.303, 3.787, 18.729], [0.93, 5.82, 18.522], [0.522, 5.474, 14.588], [7.908, 7.907, 19.167], [2.128, 5.128, 12.901], [5.715, 6.84, 12.945], [2.237, 4.443, 18.454], [1.951, 7.15, 15.014], [8.079, 3.471, 19.17], [10.066, 7.069, 16.271], [6.297, 0.576, 13.192]]}, "run_times": ["melt and quench of 2 cells with the learned potential PET-MAD, 64 runs (174 atoms): 2,227 to 6,177 s each on 4 vCPUs (AMD EPYC, Intel Xeon).", "r²SCAN relaxation, 127 runs (174 atoms): 573 to 6,241 s each on 16 vCPUs (AMD EPYC, Intel Xeon).", "HSE06 single point, 4 runs (174 atoms): 844 to 1,177 s each on 16 vCPUs (AMD EPYC)."]}